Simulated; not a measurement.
{"material": "amorphous SiO₂/largely crystalline HfO₂ with an oxide layer of 75% Ge and 25% Pr", "family": "dipole layers between amorphous silica and largely crystalline hafnia", "design": {"dopant": "Ge", "codopant": "Pr", "share": 25}, "added_cations_1e14_per_cm2": {"Ge": 5.44, "Pr": 1.81}, "method": "Learned potentials made this structure. NEP89 quenched the two films, and PET-MAD relaxed them, and then, with every mass set to 25 u, melted the middle of the stack at 5000 K, held it at 3200 K for 4.5 ps, cooled it to 1400 K in 9 ps and then to 100 K, and relaxed it. r²SCAN in our DFT code at 500 eV (PAW, Γ point, dipole correction) then relaxed it for up to 12 steps, towards 0.12 eV/Å. Atoms tagged 0 stayed where the potentials put them, and those tagged 2 moved as one body. The undoped stacks' and crystalline oxides' values were calculated beforehand in our DFT code, with the same PAW files. A threshold shift is the vacuum step of a blank, which is the same stack with a layer of HfO₂, less this stack's. The learned potential is poor for open 4f shells, so it melted La in place of Pr, and only the DFT relaxation tells the two apart. There Pr is trivalent, with its 4f electrons held in the core, so their levels are left out of the gap.", "check_against_measurements": "This method missed its check: for six elements, differences between mean shifts were 0.32 V off, where 0.25 was allowed and predicting no change gives 0.44. That supports a large change's direction, and not its size. The other quantities are unchecked. No measured shift was compared for Ge. No measured shift was compared for Pr.", "limits": "There is no silicon channel, gate metal or fixed charge, and the layer was put at the interface by hand. The potentials have no explicit long-range electrostatics. PET-MAD's energies favour large dipoles more than r²SCAN's do, so it probably exaggerates differences between layers. The slab's free faces can set its gap. The melt's height is fixed by an assumed volume for each oxide, which the added thickness mostly repeats.", "note": "This is one small glass. Its step scatters from glass to glass by 0.6 to 1.2 V, depending on the layer, so only the mean of many is a prediction. A state's shares are as our DFT code divides it among the atoms, and another division would give other shares.", "caution": "Some of these results are doubtful; see the notes after them.", "zero_of_the_shifts": "The blank only adds HfO₂ to HfO₂, which should shift nothing, yet its vacuum step lies 0.26 ± 0.05 V from that of the stack with no layer, for an unknown cause. So the zero of these shifts is unsure by about that much, and those from the blank were mostly more negative than the measured ones. This layer's mean shift is negative from the blank and positive from the stack with no layer, so the calculation doesn't show which way it moves a threshold.", "threshold_shift_of_all_cells_V": {"mean": -0.194, "standard_error": 0.071, "cells": 126, "mean_from_the_stack_with_no_layer": 0.079}, "r2SCAN": {"vacuum_step_hafnia_less_silica_eV": -1.793, "slab_gap_eV": 3.919, "highest_filled_state_shares": {"Si": 0.03, "O": 0.95, "Hf": 0.0, "Pr": 0.0, "Ge": 0.01}, "lowest_empty_state_shares": {"Si": 0.0, "O": 0.4, "Hf": 0.59, "Pr": 0.0, "Ge": 0.0}, "threshold_shift_V": 1.172, "largest_force_left_eV_per_angstrom": 0.085, "dopants": {"Ge": {"effective_coordination_number": 3.9, "oxygen_bond_angstrom": 1.762, "share_of_its_oxygens_on_Si": 0.35, "share_of_its_oxygens_on_Hf": 0.35}, "Pr": {"effective_coordination_number": 4.32, "oxygen_bond_angstrom": 2.341, "share_of_its_oxygens_on_Si": 0.3, "share_of_its_oxygens_on_Hf": 0.3}}, "Si_O_Si_bridges": 44, "oxygens_on_one_Si": 9, "O_O_bonds": 0}, "structure_from_the_learned_potentials": {"cell_angstrom": [10.5, 10.5, 30.0], "elements": "Si O O Si Si O O O O Si O O O Si O Si O Si O O O O Si O Si Si Si Si O O Si O O O Si Si Si Si O O O O Si O O O Si O O O O O O O O Si O O O O O O O O O Si O Si O Si O Si O O O Hf O O Hf O Hf Hf Hf O O Hf Hf O Hf O O O Hf O Hf O O O O O Hf Hf O O Hf O Hf O O O O O O Hf Hf O O Hf O O O O O Hf O Hf O O O Hf O Hf O O O Hf Hf O O Hf O O O O Pr O O O O O Ge Ge O O O O O Ge Pr O O O Ge O Ge Ge O", "tags": "01111010111010101101110001110011001101001000010100111111110111100010000121221121212121122221121111212221221111211112212212112222221221121211212111111111111111111111111", "positions_angstrom": [[6.169, 8.598, 8.824], [2.437, 0.788, 13.662], [9.676, 3.064, 10.228], [9.632, 0.185, 11.896], [7.629, 6.093, 12.24], [3.147, 6.063, 7.064], [1.483, 6.628, 11.916], [7.966, 6.501, 6.321], [5.232, 8.405, 10.117], [7.358, 8.852, 13.201], [9.409, 1.491, 12.79], [3.481, 0.656, 8.484], [6.188, 5.414, 12.576], [1.668, 5.991, 7.754], [7.219, 9.715, 14.582], [1.436, 3.488, 6.455], [3.892, 2.302, 12.479], [3.692, 1.887, 14.066], [7.749, 8.847, 9.015], [3.316, 4.822, 12.75], [5.075, 1.37, 10.46], [0.653, 10.054, 12.165], [9.06, 3.06, 6.801], [9.16, 4.525, 7.445], [2.323, 1.757, 8.672], [9.969, 4.269, 11.245], [5.954, 3.211, 15.821], [0.785, 6.786, 10.452], [2.502, 4.258, 5.442], [5.231, 5.897, 5.664], [8.709, 7.741, 9.792], [8.655, 4.783, 12.127], [0.892, 1.212, 9.193], [1.892, 6.64, 9.234], [4.619, 8.382, 11.608], [1.763, 5.29, 12.808], [6.396, 6.218, 6.808], [2.087, 9.9, 12.956], [6.425, 4.864, 7.745], [9.197, 1.808, 7.834], [4.965, 3.041, 14.583], [5.918, 7.503, 7.664], [6.14, 3.351, 7.168], [2.119, 2.193, 7.119], [5.834, 2.175, 8.238], [2.892, 2.724, 9.879], [3.899, 4.96, 6.092], [3.285, 9.269, 11.964], [10.445, 3.09, 5.86], [4.702, 3.563, 6.419], [1.958, 8.759, 14.183], [6.519, 7.163, 16.051], [10.424, 5.441, 10.282], [0.697, 4.113, 12.338], [4.251, 6.812, 11.685], [4.147, 2.63, 10.951], [6.912, 1.823, 15.737], [9.301, 0.537, 10.31], [7.493, 2.953, 6.286], [4.822, 4.129, 10.828], [7.747, 6.89, 10.812], [10.207, 8.033, 10.444], [2.576, 2.857, 14.976], [9.209, 6.753, 8.652], [0.376, 6.528, 6.834], [5.028, 0.92, 8.902], [8.469, 9.554, 12.253], [9.854, 1.72, 9.317], [5.696, 10.062, 8.402], [9.309, 6.097, 7.204], [1.32, 4.409, 7.815], [4.677, 5.288, 11.962], [7.32, 10.083, 22.74], [0.227, 7.49, 16.095], [2.066, 2.347, 24.506], [5.57, 3.718, 23.03], [7.466, 3.429, 18.968], [8.549, 0.227, 17.543], [3.822, 6.302, 24.133], [0.271, 8.639, 18.974], [2.069, 3.717, 23.033], [9.133, 9.783, 19.195], [9.069, 8.969, 23.033], [5.9, 0.892, 20.162], [5.572, 5.157, 24.557], [7.388, 2.202, 20.493], [0.334, 7.259, 20.455], [7.318, 7.557, 22.549], [0.322, 6.304, 24.133], [0.317, 7.556, 22.549], [9.069, 7.598, 24.506], [6.925, 5.837, 18.398], [5.499, 9.81, 18.988], [5.571, 10.407, 24.556], [2.021, 4.687, 19.192], [5.517, 8.67, 20.864], [8.895, 6.143, 20.458], [9.137, 3.448, 20.93], [2.066, 7.597, 24.508], [0.064, 10.333, 15.652], [2.069, 8.968, 23.034], [7.321, 6.303, 24.132], [3.814, 7.556, 22.55], [9.962, 2.504, 16.326], [0.32, 1.054, 24.131], [0.319, 10.081, 22.743], [0.339, 2.056, 20.408], [5.615, 6.076, 20.57], [1.962, 0.838, 20.552], [9.677, 5.104, 14.69], [0.316, 2.305, 22.547], [3.787, 5.789, 18.773], [0.277, 3.398, 18.938], [9.148, 4.674, 19.101], [7.229, 7.309, 20.453], [9.069, 10.407, 24.556], [3.813, 2.305, 22.547], [5.414, 4.457, 19.032], [0.321, 4.833, 22.743], [2.07, 10.406, 24.557], [1.987, 3.397, 20.904], [5.567, 2.348, 24.502], [2.121, 6.095, 20.711], [3.863, 7.166, 20.428], [2.072, 5.155, 24.558], [3.82, 1.054, 24.131], [9.067, 2.348, 24.502], [3.82, 4.832, 22.743], [5.567, 7.598, 24.504], [9.07, 3.719, 23.031], [5.532, 3.349, 20.829], [7.32, 1.055, 24.129], [3.819, 10.081, 22.743], [0.469, 0.654, 18.497], [3.595, 3.28, 19.018], [5.569, 8.969, 23.032], [3.761, 1.922, 20.399], [7.315, 2.308, 22.546], [3.976, 8.421, 18.797], [2.112, 9.8, 19.015], [9.071, 5.157, 24.556], [9.072, 8.62, 20.95], [7.32, 4.834, 22.741], [9.026, 0.914, 20.38], [8.952, 3.004, 14.365], [4.03, 5.548, 15.798], [4.596, 0.558, 14.695], [9.105, 5.579, 17.151], [0.375, 5.891, 18.986], [5.376, 3.501, 17.271], [6.118, 0.246, 15.483], [10.04, 0.931, 16.926], [3.779, 0.474, 18.922], [2.285, 9.16, 16.999], [1.66, 5.565, 14.413], [5.658, 9.892, 16.959], [7.102, 4.388, 15.598], [7.382, 5.829, 16.642], [4.334, 7.661, 16.41], [2.133, 8.633, 20.759], [1.491, 4.884, 16.823], [5.834, 8.788, 12.611], [2.702, 4.513, 15.486], [7.346, 8.76, 19.011], [1.109, 8.949, 15.71], [0.088, 5.755, 15.967], [7.865, 7.276, 13.344]]}, "structure_after_r2SCAN": {"cell_angstrom": [10.5, 10.5, 30.0], "elements": "Si O O Si Si O O O O Si O O O Si O Si O Si O O O O Si O Si Si Si Si O O Si O O O Si Si Si Si O O O O Si O O O Si O O O O O O O O Si O O O O O O O O O Si O Si O Si O Si O O O Hf O O Hf O Hf Hf Hf O O Hf Hf O Hf O O O Hf O Hf O O O O O Hf Hf O O Hf O Hf O O O O O O Hf Hf O O Hf O O O O O Hf O Hf O O O Hf O Hf O O O Hf Hf O O Hf O O O O Pr O O O O O Ge Ge O O O O O Ge Pr O O O Ge O Ge Ge O", "tags": "01111010111010101101110001110011001101001000010100111111110111100010000121221121212121122221121111212221221111211112212212112222221221121211212111111111111111111111111", "positions_angstrom": [[6.169, 8.598, 8.824], [2.35, 0.584, 13.692], [9.635, 3.044, 10.213], [9.615, 0.076, 11.833], [7.642, 6.032, 12.21], [3.147, 6.063, 7.064], [1.474, 6.585, 11.903], [7.966, 6.501, 6.321], [5.25, 8.406, 10.123], [7.366, 8.741, 13.154], [9.419, 1.363, 12.744], [3.481, 0.656, 8.484], [6.184, 5.407, 12.582], [1.668, 5.991, 7.754], [7.242, 9.627, 14.516], [1.436, 3.488, 6.455], [3.619, 2.158, 12.383], [3.601, 1.714, 13.976], [7.749, 8.847, 9.015], [3.328, 4.792, 12.771], [5.064, 1.336, 10.467], [0.612, 9.898, 12.122], [9.06, 3.06, 6.801], [9.16, 4.525, 7.445], [2.323, 1.757, 8.672], [9.97, 4.24, 11.221], [5.808, 3.01, 15.658], [0.772, 6.763, 10.441], [2.502, 4.258, 5.442], [5.231, 5.897, 5.664], [8.694, 7.729, 9.79], [8.638, 4.714, 12.084], [0.892, 1.212, 9.193], [1.892, 6.64, 9.234], [4.609, 8.293, 11.583], [1.758, 5.228, 12.764], [6.396, 6.218, 6.808], [2.034, 9.735, 12.911], [6.425, 4.864, 7.745], [9.197, 1.808, 7.834], [4.93, 2.837, 14.344], [5.918, 7.503, 7.664], [6.14, 3.351, 7.168], [2.119, 2.193, 7.119], [5.834, 2.175, 8.238], [2.905, 2.763, 9.819], [3.899, 4.96, 6.092], [3.274, 9.167, 11.943], [10.445, 3.09, 5.86], [4.702, 3.563, 6.419], [1.938, 8.518, 14.088], [6.399, 6.997, 15.988], [10.408, 5.422, 10.263], [0.741, 4.05, 12.241], [4.239, 6.724, 11.586], [4.098, 2.571, 10.936], [6.801, 1.644, 15.67], [9.31, 0.491, 10.264], [7.493, 2.953, 6.286], [4.856, 4.024, 10.888], [7.73, 6.853, 10.795], [10.19, 8.005, 10.451], [2.557, 2.689, 14.944], [9.209, 6.753, 8.652], [0.376, 6.528, 6.834], [5.028, 0.92, 8.902], [8.412, 9.465, 12.15], [9.854, 1.72, 9.317], [5.696, 10.062, 8.402], [9.309, 6.097, 7.204], [1.32, 4.409, 7.815], [4.686, 5.226, 11.957], [7.118, 9.451, 22.542], [-0.038, 7.21, 15.889], [1.864, 1.715, 24.308], [5.368, 3.087, 22.833], [7.24, 2.955, 18.781], [8.347, -0.267, 17.34], [3.62, 5.67, 23.935], [0.083, 8.113, 18.787], [1.868, 3.085, 22.835], [8.924, 9.231, 18.974], [8.867, 8.337, 22.835], [5.742, 0.333, 19.954], [5.371, 4.525, 24.359], [7.189, 1.667, 20.284], [0.124, 6.706, 20.258], [7.116, 6.925, 22.351], [0.12, 5.672, 23.935], [0.115, 6.924, 22.351], [8.868, 6.966, 24.308], [6.692, 5.436, 18.287], [5.316, 9.262, 18.798], [5.37, 9.775, 24.358], [1.837, 4.147, 19.05], [5.31, 8.099, 20.655], [8.693, 5.569, 20.258], [8.94, 2.874, 20.722], [1.865, 6.965, 24.31], [-0.084, 10.018, 15.443], [1.867, 8.336, 22.837], [7.12, 5.672, 23.934], [3.613, 6.924, 22.352], [9.69, 2.122, 16.269], [0.118, 0.422, 23.933], [0.118, 9.449, 22.545], [0.136, 1.484, 20.206], [5.404, 5.514, 20.444], [1.751, 0.269, 20.365], [9.63, 4.758, 14.572], [0.114, 1.673, 22.349], [3.57, 5.221, 18.69], [0.098, 2.858, 18.764], [8.977, 4.125, 18.889], [7.019, 6.726, 20.218], [8.868, 9.775, 24.359], [3.611, 1.673, 22.349], [5.206, 3.968, 18.894], [0.12, 4.201, 22.546], [1.869, 9.774, 24.359], [1.802, 2.807, 20.719], [5.365, 1.716, 24.304], [1.903, 5.541, 20.563], [3.656, 6.627, 20.207], [1.871, 4.524, 24.36], [3.618, 0.422, 23.933], [8.865, 1.716, 24.304], [3.618, 4.2, 22.545], [5.366, 6.966, 24.307], [8.868, 3.087, 22.833], [5.334, 2.771, 20.654], [7.119, 0.423, 23.932], [3.617, 9.449, 22.545], [0.269, 0.144, 18.305], [3.418, 2.72, 18.835], [5.367, 8.337, 22.834], [3.566, 1.369, 20.208], [7.114, 1.676, 22.348], [3.824, 7.866, 18.509], [1.915, 9.276, 18.844], [8.869, 4.525, 24.359], [8.869, 8.048, 20.737], [7.119, 4.202, 22.543], [8.813, 0.356, 20.161], [8.734, 2.75, 14.32], [3.93, 5.399, 15.737], [4.553, 0.37, 14.561], [8.913, 5.282, 17.039], [0.185, 5.345, 18.823], [5.109, 3.214, 17.056], [6.049, 0.058, 15.403], [9.816, 0.513, 16.767], [3.592, -0.089, 18.781], [2.108, 8.758, 16.813], [1.59, 5.45, 14.372], [5.497, 9.619, 16.79], [6.933, 4.199, 15.486], [7.183, 5.614, 16.563], [4.164, 7.611, 15.936], [1.963, 8.064, 20.553], [1.342, 4.585, 16.713], [5.804, 8.614, 12.651], [2.616, 4.355, 15.418], [7.154, 8.225, 18.802], [0.924, 8.617, 15.531], [-0.069, 5.459, 15.882], [7.93, 7.196, 13.326]]}, "notes_on_the_results": {"known_limit": "Where our DFT code holds a lanthanide's 4f shell in the core, it uses pslibrary's PAW files with an added f projector. That projector was set by agreement with VASP, so a repeat in VASP isn't wholly independent. "}, "run_times": ["melt and quench of 2 cells with the learned potential PET-MAD, 64 runs (167 atoms): 2,354 to 7,652 s each on 4 vCPUs (AMD EPYC, Intel Xeon).", "r²SCAN relaxation in our DFT code, 128 runs (167 atoms): 115 to 1,089 s each on 16 vCPUs (AMD EPYC, Intel Xeon).", "HSE06 single point in our DFT code, 4 runs (167 atoms): 449 to 905 s each on 16 vCPUs (AMD EPYC, Intel Xeon)."]}